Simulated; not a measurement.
{"material": "amorphous Al₇₈Zr₂₂ oxide", "nominal_atomic_percent": {"Al": 29.89, "O": 61.69, "Zr": 8.43}, "how_its_cells_were_made": "The learned potential PET-MAD-S 1.6 cooled 6 melts of about 100 atoms (starting temperature 3500 to 4100 K) at 76 to 90 K/ps, with its pressure corrected to DFT's, to 45% of their starting temperature, and then to 300 K in a few ps. VASP, in r²SCAN+rVV10 without spin, then relaxed each glass's atoms and volume at 0 K. Springs kept the hot anions from pairing. So fast a quench leaves more disorder than a real glass has, and the composition may really crystallise or unmix.", "cell": "Number 6 of 6. One cell's values scatter about the glass's.", "atoms_in_the_cell": {"Al": 30, "O": 63, "Zr": 9}, "structure": {"method": "A learned potential's quench, last relaxed in r²SCAN+rVV10 by our DFT code.", "cubic_cell_side_angstrom": 10.495, "positions_angstrom": {"Al": [[6.74, 8.81, 6.68], [6.51, 1.6, 6.51], [4.48, 7.33, 6.41], [8.39, 2.61, 1.62], [3.21, 4.61, 5.05], [5.99, 1.12, 1.38], [10.24, 3.26, 9.49], [1.35, 0.71, 8.01], [5.15, 2.44, 3.76], [4.5, 0.63, 8.85], [3.64, 1.83, 5.93], [4.75, 7.74, 9.16], [0.47, 6.0, 4.19], [1.39, 4.29, 1.51], [3.77, 9.37, 1.4], [7.26, 6.53, 0.84], [9.23, 2.28, 6.85], [2.76, 6.62, 0.18], [6.0, 4.59, 6.18], [1.84, 1.26, 0.19], [9.51, 10.11, 0.63], [10.22, 6.23, 10.19], [10.47, 7.53, 2.04], [0.72, 1.03, 5.34], [2.84, 1.75, 2.7], [7.02, 4.86, 3.35], [3.0, 7.35, 3.85], [0.22, 0.33, 2.74], [9.81, 3.71, 4.12], [2.01, 8.24, 6.95]], "O": [[6.06, 4.25, 7.9], [7.61, 2.02, 7.9], [9.76, 3.72, 7.85], [0.48, 7.45, 6.53], [8.42, 3.88, 2.95], [2.74, 0.27, 1.47], [6.5, 1.19, 3.23], [1.1, 9.4, 7.97], [1.04, 7.08, 0.5], [2.81, 0.67, 9.23], [6.46, 7.75, 10.35], [3.59, 8.15, 0.21], [3.21, 3.43, 6.61], [10.22, 0.81, 7.07], [5.87, 1.13, 9.92], [10.11, 10.34, 4.51], [10.45, 2.64, 5.35], [3.75, 5.81, 3.87], [0.28, 0.75, 0.89], [3.04, 8.07, 5.49], [8.05, 2.02, 5.52], [6.7, 2.72, 1.11], [0.55, 4.51, 3.04], [3.34, 3.0, 4.13], [9.04, 6.72, 0.89], [5.68, 2.94, 5.48], [4.3, 0.83, 4.48], [3.37, 7.68, 7.87], [2.01, 2.68, 1.35], [9.55, 6.95, 3.49], [10.1, 9.24, 2.06], [7.43, 9.17, 3.55], [8.34, 8.09, 6.15], [0.88, 1.98, 9.25], [5.09, 9.5, 9.02], [2.9, 5.18, 1.22], [9.71, 5.13, 5.24], [5.71, 8.1, 5.2], [5.82, 7.56, 7.6], [1.67, 5.41, 5.43], [1.39, 7.2, 3.17], [6.94, 6.45, 2.59], [4.53, 3.31, 9.79], [1.51, 1.09, 3.65], [9.28, 1.55, 2.77], [7.02, 5.43, 5.03], [8.77, 2.94, 10.38], [6.5, 5.01, 0.31], [4.45, 5.52, 6.33], [7.69, 9.59, 7.97], [7.88, 0.29, 0.82], [5.41, 9.96, 1.62], [4.48, 2.11, 1.99], [9.77, 6.6, 8.55], [9.26, 9.1, 9.77], [2.17, 0.91, 6.39], [1.85, 5.11, 8.33], [5.58, 4.03, 3.03], [6.61, 10.42, 5.73], [3.84, 8.64, 3.01], [0.31, 4.56, 0.08], [4.15, 6.03, 9.64], [4.85, 1.3, 7.26]], "Zr": [[4.79, 4.19, 1.13], [8.21, 0.47, 4.25], [9.63, 8.62, 7.8], [5.4, 9.72, 3.86], [3.79, 4.5, 8.25], [6.79, 3.07, 9.46], [6.99, 9.64, 9.84], [7.82, 7.34, 4.36], [0.33, 5.41, 7.04]]}}, "density": {"method": "The volume that VASP's r²SCAN+rVV10 gave after the learned potential's quench.", "known_error": "It was 4% from the measured density (root mean square) in 45 oxide glasses and dense films.", "g_per_cm3": 3.79}, "thermal_conductivity": {"method": "Calculated by the harmonic theory of Allen and Feldman, in r²SCAN+rVV10 without spin, by our plane-wave PAW DFT code. That relaxed the cell's atoms again at its volume, to 0.003 eV/Å, and found its force constants by perturbation theory, at 500 eV and Γ. They were interpolated to 4×4×4 wavevectors, with the long-ranged forces of the Born charges. A mode's diffusivity sums its couplings to the others by the heat flux, and we gave that sum's delta function a Gaussian's standard deviation of 1.4 meV, which is four spacings of the lower half of the modes. The modes have Bose–Einstein statistics, and the structure is frozen at every temperature. Anharmonicity, the long free paths of sound waves, any electrons' heat and a film's interfaces are left out.", "known_error": "It usually reads low, and it failed its check on films. For about 55 bulk oxide glasses at room temperature, it gave a median 0.8 of the measured value, and 0.65 to 1.1 for eight in ten. About a quarter of those were measured as diffusivities, which we multiplied by our own heat capacities. For 19 oxide and nitride films the median was 0.8 too, but that range was 0.5 to 1.6, and it predicted the changes between one laboratory's films no better than assuming none. In–Zn and In–Ga–Zn oxides read 0.45 to 0.75, and no oxide of Hf or Zr could be checked. Other temperatures are nearly unchecked, and the cold values can be much lower still, as Si₃N₄'s was at 100 K.", "at_300_k_w_per_m_k": 1.27, "along_x_y_and_z_at_300_k_w_per_m_k": [1.26, 1.14, 1.41], "by_temperature_w_per_m_k": {"100 K": 0.491, "150 K": 0.77, "200 K": 0.989, "250 K": 1.15, "300 K": 1.27, "400 K": 1.43, "500 K": 1.51, "600 K": 1.57}}, "dielectric_response": {"method": "Perturbation theory in r²SCAN+rVV10 by our DFT code, on a shifted 2×2×2 mesh, with the ions' part from the harmonic modes at Γ. One soft mode can dominate that part in a cell.", "known_error": "These weren't themselves checked against measurements. In 356 oxide cells both constants were a median 2% above those of a method in VASP, whose static constant erred by about 25% against measured oxides. That one was 1.6 to 1.8 times too high for five of nine films with much La or Zr, and only 0.4 to 0.6 of the four highest measured constants, those of Nb₂O₅, SrTa₂O₆, LaLuO₃ and a bismuth borate.", "electronic_dielectric_constant": 3.27, "static_dielectric_constant": 11.6, "mean_born_charges_e": {"Al": 2.84, "O": -2.02, "Zr": 4.66}}, "run_times": ["r²SCAN+rVV10 relaxation, perturbation theory with a field and Allen–Feldman sums in our DFT code (102 atoms): 277 s on 16 vCPUs (AMD EPYC)."]}